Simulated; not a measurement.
{"film": "amorphous In–Si oxide (In:Si = 14:1)", "defect": "a proton", "series": "Protons in whole cells of amorphous oxides, from film to film", "method": "Plane-wave PAW DFT in our DFT code, at the one k-point (¼, ¼, ¼) and at the film's own fixed lattice. r²SCAN found the structures, with the middle of a smooth cutoff at 330 eV in the searches and then at 540 eV. HSE06, DD-PBE0 and HISS are single points at those structures, at 510 eV. DD-PBE0 has 1/ε∞ = 0.252 of exact exchange, by the film's calculated ε∞, and HISS is a double range-separated hybrid. An even number of electrons was relaxed without spin, and then tested for a lower magnetic state in r²SCAN, but not in the hybrids. \"HSE06, relaxed\" has each structure converged again in HSE06. The search alone was at the k-point (½, ½, ½). A site is named by the metals about its O in the perfect film. The proton was relaxed from three starts on every O, and from more on the lower ones, with no anneal of the film. The hydride was relaxed in holes throughout the cell, and again about the lowest. A minimum or a hop wasn't kept if its atoms that move over 0.5 Å are 20 or more, and form a chain across the cell, and so join their own images. A glass can relax for good when it's disturbed. So at low or limiting minima the defect was undone and the film relaxed, and any gain of over 0.05 eV was added back there, and at each minimum that is nearer to that film than to the first. That test can miss a gain, so a low site may still owe some of its depth to one. It can also find a gain that a form hadn't taken, which puts that form too high. At −1, H was also searched throughout the cell as a hydroxyl beside two electrons that metals trap, mostly by drawing two metals together as the O between them made way, or by making room for a lone pair on any Sn, Sb or Ge. That search was at (¼, ¼, ¼), and passed over any form whose undoing left the glass itself lower. Each such form has its own correction for images. It had no hops, so how fast it arises is unknown. The table's energies are r²SCAN single points at 540 eV on the search's structures. An O's lowest minimum may also be one that the search for hops came upon, and the low sites were searched hardest. The cell's lowest were relaxed again at 540 eV. A formation energy has the Fermi level at the same method's conduction edge, with the atoms at rest, counts O from ½O₂ and H from ½H₂, and has Kumagai and Oba's correction for a charge's images, as the mean over the cell's converged structures at that charge. The level is the Fermi level at which the lowest forms that were found at the two charges tie, wherever they lie in the cell. It's counted from that edge, so one in the gap is negative. Lengths, charges and harmonic wavenumbers are r²SCAN's. A metal counts as bonded to O and to H within 2.65 and 2.45 Å for In and 2.15 and 1.95 Å for Si. A bond to O is broken or made if it passes that by 0.15 Å on both sides.", "film's_making": "The film is modelled by 6 cubic and periodic cells of 152 atoms, with no surface and no hydrogen of their own. They're fully oxidised (In at +3, Si at +4), so no cation dopes them, and they have no carriers. A learned potential cooled each from a melt, at 30 K/ps from 1,900 to 700 K, at no pressure. Its cations began mixed at random, and cells so small can't show whether they would separate. 1 more of this film's cells was dropped for beginning to crystallise. r²SCAN relaxed the cells to zero pressure, though a cube keeps a shear stress, mostly of 1 to 2 GPa, and aged them: it put a vacancy (neutral, and +2) or a proton at each O, or a hydride beside each metal atom, relaxed, undid that and relaxed again, and kept forms that were over 0.04 eV lower with no O–O or metal–metal bond. A wider search can still find lower ones. A sputtered or ALD film isn't made so, and its structure may differ.", "known_errors": "The following tests are of the same methods in amorphous In–Ga–Zn oxides, and not in this film. In six cells of different compositions, r²SCAN's search for the proton went on with more starts at every O and about 70% more hops, which lowered the lowest site in one, by 0.06 eV. An anneal by a learned potential, of 32 ps at up to 900 K, then led to a deeper site in two, by 0.12 and 0.18 eV (9 and 15% of the long-range barrier), or in all six, by up to 0.5, if changes that span the cell count. None of those cells was of lowered density. Some of a site's depth in a hybrid may be a gain of the film's that r²SCAN lacks. The remaining tests were of defects at single sites in such films. Forms in five compositions were relaxed again in cells eight times as large, in r²SCAN at the lower cutoff and with no new search. Some bare vacancies then gave their electrons to the band, and fell by 0.4 to 1.5 eV (30% of r²SCAN's gap or more), so the small cell can hold forms that a film wouldn't. They were all three neutral ones whose filled level lay within 0.3 eV of the conduction edge, three of 13 from there to 0.7, and seven of nine at +1 within 0.6, but none of 13 deeper forms. With electrons kept at the defect, 39 levels moved by 0.05 eV (root mean square; 4% of that gap), and 81 formation energies by 0.06, but 20 others, in which more than five atoms move over 0.5 Å, by 0.18 (15%). At the same structures, 16 r²SCAN levels differed in VASP by 0.04 eV, and 40 formation energies by 0.07 (root mean squares; 3 and 5% of the gap). From each method's conduction edge, 29 levels lay on average 0.57 eV higher in r²SCAN than in the RPA with G₀W₀'s edge, and 0.40 higher in HSE06 (19 and 14% of G₀W₀'s gap). DD-PBE0's and HISS's differed from the RPA's by 2 and 5% of it (root mean squares), though their gaps are 17% wider. Those tests were made before the hydroxyl was searched at −1. With about twice the starts its energy stayed within 0.05 eV at 17 of 24 sites, fell at six, by up to 0.3 eV (about 25% of r²SCAN's gap), and rose at one, by 0.4. A site then also starts from the whole cell's other minima, which lowered about one in eight, by a median of 0.3 eV and up to 1.2. Others may be missed by as much. In cells eight times as large, 20 forms with two electrons trapped beside one H were relaxed again too. Five of the nine whose filled level lay over r²SCAN's conduction edge or within 0.3 eV of it gave them to the band, but none of 11 deeper ones. With their electrons kept, their levels moved by 0.05 eV (root mean square; 3% of r²SCAN's gap). With the hydroxyl, 13 r²SCAN levels differed in VASP by 0.02 eV (2% of the gap), and 11 lay on average 0.57 eV over the RPA's, HSE06's 0.36 over, DD-PBE0's 0.04 under and HISS's 0.06 over (19, 12, 1 and 2% of G₀W₀'s gap). The correction for images puts its whole charge at the H, which by a model of two point charges lowers its level by about 0.02 eV.", "lab_check": "Nothing that this method gives for defects in this film has been checked against measurements. Against six measured amorphous oxides with Sn or Mg, HSE06's gaps were on average 31% too narrow, and HISS's and DD-PBE0's 12 and 15% off (root mean squares). What follows is of the same method in oxides of In, Ga and Zn alone. We found no measured thermodynamic level or formation energy of this defect in an amorphous film, so those and their trends with composition are unchecked. r²SCAN and HSE06 make H a shallow donor in crystalline ZnO, In₂O₃ and β-Ga₂O₃, as H or muonium is observed to be, while DD-PBE0 and HISS put its (+1/−1) level 0.3 eV under β-Ga₂O₃'s conduction edge. In dense amorphous InGaZnO₄ each method makes the lowest H⁺ stabler than the lowest H⁻ up to the conduction edge, in all eight cells, and in HSE06 no neutral atom was stable at any of 58 sites, as measured carriers and muons imply. A hydroxyl beside two trapped electrons, which was searched after that check, is stabler than the cell's lowest H⁺ at the edge in one of them in DD-PBE0 and HISS, and in none in r²SCAN or HSE06. With no bar set, H⁻'s filled level there (at the 50 or so sites where it stood out from the valence band) was on average 27% shallower in HSE06 than a measured state that grows with H but may be OH's, and 3 to 6% deeper in HISS and DD-PBE0. Five of hydrogen's harmonic wavenumbers in crystalline ZnO and In₂O₃ were 5.3% from measured ones in r²SCAN (root mean square, with the stretches' anharmonicity taken out), which just misses our bar of 5%. HSE06's gap of amorphous InGaZnO₄ is 21% under measured ones, and DD-PBE0's and HISS's are 8 to 9% over.", "cell": {"name": "cell 2", "atoms": "In56 Si4 O92", "side_Å": 12.6, "film's_density_g/cm³": 6.66, "defects_per_cm³": "5e+20"}, "table_in_r²SCAN": {"columns": "the O and its metals; and at its lowest minimum, H's distances to that O and to the next in Å, the furthest move of an atom of the film in Å, and the energy. Energies are in eV, over the table's lowest.", "rows": ["62 In4 0.977 1.90 0.4 1.26", "63 In4 0.983 1.89 0.5 1.19", "64 In4 0.999 1.62 0.4 1.00", "65 In4 0.991 1.73 0.6 0.88", "66 In4 0.974 2.25 0.8 1.49", "67 In3 0.989 1.91 0.4 0.38", "68 In4 1.004 1.61 0.4 0.76", "69 In2Si 0.992 1.76 0.4 0.95", "70 In3 0.977 1.86 0.3 1.00", "71 In4 0.997 1.62 1.1 1.14", "72 In4 0.988 1.94 0.8 1.06", "73 In3 1.021 1.59 0.7 0.80", "74 In4 0.981 2.19 0.5 1.47", "75 In3 0.985 1.92 1.3 0.79", "76 In4 1.014 1.52 0.4 2.02", "77 In4 0.975 2.09 0.7 0.80", "78 In3 0.981 1.75 0.5 0.59", "79 In4 0.996 1.64 0.5 1.57", "80 In4 0.985 1.85 0.7 0.82", "81 In4 1.006 1.69 0.8 0.86", "82 In3 1.015 1.56 1.3 0.31", "83 In3 1.000 1.72 0.3 0.44", "84 In4 0.988 1.71 0.5 1.14", "85 In3 1.012 1.53 0.3 0.00", "86 In4 0.980 2.00 0.6 0.77", "87 In4 1.014 1.53 0.3 0.76", "88 In4 0.995 1.71 0.4 0.93", "89 In4 0.994 1.76 0.8 0.34", "90 In4 0.977 2.13 2.0 0.59", "91 In4 0.968 2.32 0.8 1.26", "92 In3 0.982 1.95 0.6 0.77", "93 In3 0.995 1.70 0.5 0.61", "94 In2Si 1.038 1.56 0.3 0.61", "95 In4 0.979 1.99 0.4 1.45", "96 In4 1.006 1.64 0.5 0.88", "97 In3 1.007 1.69 0.4 0.75", "98 In4 0.987 1.87 0.8 0.78", "99 In3 0.972 2.34 0.5 0.24", "100 In3Si 1.029 1.58 0.4 1.45", "102 In4 0.976 1.92 0.8 0.37", "103 In3 0.986 1.61 1.1 0.55", "104 In3 0.983 1.85 0.4 0.23", "105 In4 1.005 1.75 0.5 1.56", "106 In4 0.978 2.27 0.4 1.24", "107 In4 1.000 1.67 0.2 1.46", "108 In3 0.974 2.17 0.3 0.58", "109 In4 1.006 1.63 0.3 1.12", "110 In2Si 1.020 1.71 0.5 1.48", "111 In3 1.007 1.70 0.4 0.53", "112 In2Si 1.029 1.64 0.5 1.19", "113 In3 0.996 1.87 0.3 0.48", "114 In4 1.008 1.57 0.5 1.22", "115 In4 0.993 1.68 0.4 0.74", "116 In4 0.988 1.78 0.4 0.52", "117 In4 0.984 1.97 0.6 1.01", "118 In3 0.985 1.86 0.2 0.30", "119 In4 0.989 1.57 0.3 1.06", "120 In3 0.991 1.86 0.2 0.54", "121 In3 0.977 2.13 0.2 0.48", "122 In4 0.983 2.10 0.7 1.20", "123 In3 0.976 1.87 0.9 0.61", "125 In4 0.982 1.79 0.7 0.38", "126 In4 0.984 1.99 0.8 0.51", "128 In3 0.979 2.21 0.2 0.43", "129 In3 0.982 1.90 1.0 0.42", "130 In2Si 1.026 1.61 0.3 1.22", "131 In4 0.981 1.97 0.8 1.38", "132 In3 0.998 1.63 0.3 0.62", "133 In2Si 0.999 1.80 0.4 1.55", "134 In2Si 1.025 1.50 0.3 1.60", "135 In4 0.979 1.93 0.5 0.97", "136 In4 0.979 2.00 0.3 1.16", "137 In4 0.994 1.86 0.4 1.37", "138 In4 0.974 2.07 0.5 0.40", "139 In4 0.999 1.75 0.6 0.79", "140 In4 0.987 1.82 0.8 0.23", "141 In3Si 1.010 1.61 0.5 1.47", "142 In4 0.981 2.11 0.5 1.09", "143 In4 0.994 1.76 0.4 0.85", "144 In4 1.002 1.72 0.4 0.81", "145 In4 0.967 2.50 0.4 1.41", "146 In4 0.987 1.80 1.6 0.79", "147 In4 0.999 1.71 1.3 0.97", "148 In4 0.990 1.78 0.4 1.07", "150 In2Si 1.008 1.64 0.4 1.01", "151 In4 1.034 1.47 0.5 0.79"], "mean_eV": 0.89, "standard_deviation_eV": 0.4, "mean_by_metals_eV": {"In3": "0.52 at 24 sites", "In4": "0.99 at 52 sites", "In2Si": "1.20 at 8 sites"}}, "O_on_which_no_minimum_was_kept": {"In2Si": 4, "Si2": 1, "In4": 1}, "cell's_gap_eV": {"r²SCAN": 1.2, "HSE06": 2.15, "DD-PBE0": 2.86, "HISS": 3.07, "HSE06, relaxed": 2.23}, "lowest_at_charge_+1": [{"site": "O 85 (In3)", "its_metals_in_the_perfect_film_(and_how_many_O_each_has)": "In at 2.03 Å (6 O), In at 2.05 Å (5 O), In at 2.05 Å (5 O)", "hydrogen_is": "a hydroxyl", "hydrogen": [{"nearest_O_Å": 1.012, "next_O_Å": 1.53, "between_those_O_Å": 2.53, "nearest_O's_metals": "In at 2.17 Å (6 O), In at 2.17 Å (6 O), In at 2.19 Å (5 O)", "Bader_charge_e": 0.65}], "H's_wavenumbers_cm⁻¹": [2802, 1221, 1089], "film's_change": {"furthest_move": "O by 0.27 Å"}, "atoms_within_3.5_Å_xyz": "H 0.00 0.00 0.00; O 0.00 -0.40 0.93; O -0.10 0.78 -1.31; O 1.23 -1.89 -1.11; In 0.77 1.28 2.08; In 1.68 -1.79 0.93; In -1.84 -1.51 1.20; O -2.66 0.16 0.22; O 1.72 2.03 0.35; Si 1.14 0.97 -2.38; In -2.11 0.21 -1.89; In -0.25 3.02 -0.91; O -0.85 2.87 1.16; O 2.22 -0.34 2.46; O 2.64 0.40 -2.08", "formation_energy_eV": {"r²SCAN": -1.64, "HSE06": -1.48, "DD-PBE0": -1.17, "HISS": -1.08, "HSE06, relaxed": -1.44}}, {"site": "O 85 (In3)", "its_metals_in_the_perfect_film_(and_how_many_O_each_has)": "In at 2.03 Å (6 O), In at 2.05 Å (5 O), In at 2.05 Å (5 O)", "hydrogen_is": "a hydroxyl", "hydrogen": [{"nearest_O_Å": 1.01, "next_O_Å": 1.53, "between_those_O_Å": 2.53, "nearest_O's_metals": "In at 2.16 Å (6 O), In at 2.17 Å (6 O), In at 2.19 Å (5 O)", "Bader_charge_e": 0.65}], "H's_wavenumbers_cm⁻¹": [2834, 1214, 1082], "film's_change": {"furthest_move": "O by 0.38 Å", "bonds_broken": "2 In–O", "bonds_made": "1 In–O"}, "atoms_within_3.5_Å_xyz": "H 0.00 0.00 0.00; O -0.01 -0.39 0.93; O -0.09 0.78 -1.31; O 1.24 -1.90 -1.12; In 0.77 1.27 2.08; In 1.65 -1.83 0.94; O -2.66 0.15 0.23; In -1.84 -1.53 1.20; O 1.71 2.03 0.35; Si 1.15 0.97 -2.38; In -2.11 0.21 -1.88; In -0.24 3.01 -0.88; O -0.86 2.85 1.18; O 2.21 -0.36 2.46; O 2.64 0.40 -2.07", "formation_energy_eV": {"r²SCAN": -1.63, "HSE06": -1.46, "DD-PBE0": -1.15, "HISS": -1.05, "HSE06, relaxed": -1.44}}], "lowest_H⁻_at_charge_−1,_from_148_starts": [{"hydrogen_is": "H on metal", "hydrogen": [{"nearest_O_Å": 2.5, "its_metals": "In at 1.90 Å (5 O), In at 2.34 Å (4 O)", "Bader_charge_e": -0.47}], "H's_wavenumbers_cm⁻¹": [1160, 806, 642], "film's_change": {"furthest_move": "O by 0.46 Å", "bonds_broken": "2 In–O", "bonds_made": "1 In–O"}, "atoms_within_3.5_Å_xyz": "H 0.00 0.00 0.00; In 1.17 1.11 1.01; In -0.66 -2.11 -0.77; O 1.46 -1.98 -0.43; In 1.87 -0.35 -1.66; O -1.89 0.85 -1.70; O 0.66 1.05 -2.57; O -0.11 0.97 2.72; O 2.78 0.87 -0.29; O -2.98 0.51 0.69; O 0.57 3.09 0.27; O -1.88 -2.49 0.81; O 2.41 -0.32 2.21; Si -2.85 1.55 -0.57; Si -0.89 1.48 -2.83; O -0.68 -1.71 -2.79; In -2.16 0.64 2.57", "formation_energy_eV": {"r²SCAN": 1.22, "HSE06": 1.2, "DD-PBE0": 0.88, "HISS": 0.84, "HSE06, relaxed": 1.12}}, {"hydrogen_is": "H on metal", "hydrogen": [{"nearest_O_Å": 2.494, "its_metals": "In at 1.92 Å (5 O), In at 2.30 Å (4 O)", "Bader_charge_e": -0.47}], "H's_wavenumbers_cm⁻¹": [1121, 819, 647], "film's_change": {"furthest_move": "O by 0.44 Å"}, "atoms_within_3.5_Å_xyz": "H 0.00 0.00 0.00; In 1.17 1.15 0.99; In -0.65 -2.07 -0.76; O 1.47 -1.96 -0.44; In 1.87 -0.33 -1.67; O -1.87 0.87 -1.66; O 0.66 1.08 -2.57; O -0.10 0.98 2.71; O 2.76 0.94 -0.33; O -3.00 0.53 0.71; O 0.55 3.12 0.26; O -1.86 -2.46 0.82; O 2.42 -0.31 2.15; Si -0.89 1.51 -2.78; Si -2.86 1.58 -0.54; O -0.66 -1.68 -2.79; In -2.14 0.65 2.56", "formation_energy_eV": {"r²SCAN": 1.24, "HSE06": 1.22, "DD-PBE0": 0.9, "HISS": 0.86, "HSE06, relaxed": 1.12}}], "level_(+1/−1)_with_H⁻_alone_at_−1,_from_the_conduction_edge_eV": {"r²SCAN": 1.43, "HSE06": 1.34, "DD-PBE0": 1.02, "HISS": 0.96, "HSE06, relaxed": 1.28}, "methods_agree_on_its_sign": true, "lowest_hydroxyls_beside_two_trapped_electrons_at_charge_−1,_from_294_starts": [{"hydrogen_is": "a hydroxyl", "hydrogen": [{"nearest_O_Å": 0.996, "next_O_Å": 1.72, "between_those_O_Å": 2.71, "nearest_O's_metals": "In at 2.23 Å (5 O), In at 2.27 Å (5 O), In at 2.39 Å (5 O)", "Bader_charge_e": 0.59}], "trapped_electrons": {"of_the_highest_filled_level": "In with 4 O has 19% (and gains 0.56 e), In with 5 O has 16% (and gains 0.45 e)", "closest_of_those_metals": "In–In at 2.74 Å, against 3.27 in the perfect film"}, "H's_wavenumbers_cm⁻¹": [3099, 1235, 1032], "film's_change": {"furthest_move": "O by 3.62 Å", "move_over_0.5_Å": "2 O and 1 In", "bonds_broken": "4 In–O", "bonds_made": "3 In–O"}, "atoms_within_3.5_Å_xyz": "H 0.00 0.00 0.00; O -0.46 0.64 -0.61; O 0.60 -1.11 1.17; O 1.38 -0.99 -1.74; In -0.78 -1.09 -2.06; In -1.76 1.56 0.94; In 1.35 2.18 -0.40; O 0.18 2.23 1.45; O -1.95 -1.76 -0.50; O 2.52 0.69 0.78; In 1.17 0.54 2.46; In -1.22 -2.06 1.50; In 2.45 -1.43 0.17; O -2.30 -0.11 2.07; In 1.89 0.80 -2.71", "formation_energy_eV": {"r²SCAN": 0.3, "HSE06": 0.18, "DD-PBE0": -0.12, "HISS": -0.08, "HSE06, relaxed": 0.15}, "notes": ["Here, in r²SCAN, the highest filled level lies over the conduction edge or within 0.3 eV of it, so in a larger cell the band may take its electrons.", "The film doesn't go back once this form is undone, but in r²SCAN stays 0.49 eV over where it began, which could hide a gain of its own."]}], "that_level_with_the_lower_of_H⁻_and_a_hydroxyl_beside_two_trapped_electrons_eV": {"r²SCAN": 0.97, "HSE06": 0.83, "DD-PBE0": 0.52, "HISS": 0.5, "HSE06, relaxed": 0.79}, "methods_agree_on_that_one's_sign": true, "note_on_it": "In r²SCAN it rests on a shallow trap, whose electrons the band may take in a larger cell.", "notes": ["The defect was undone at 54 minima of charge +1, and the film gained under 0.05 eV at each."], "run_times": ["rough r²SCAN relaxations of a search, in our DFT code, 152 runs (152 to 153 atoms): 66 to 2,342 s each on 4 vCPUs (AMD EPYC, Intel Xeon).", "r²SCAN single points at the search's sites, with the search for lower states, in our DFT code, 3 runs (153 atoms): 59 to 95 s each on one H100.", "r²SCAN single points at the search's sites, with the search for lower states, in our DFT code (153 atoms): 4,423 s on 8 vCPUs (Intel Xeon).", "r²SCAN relaxation and single point, in our DFT code, 11 runs (152 to 153 atoms): 130 to 641 s each on 8 vCPUs (AMD EPYC, Intel Xeon).", "single points in HSE06, DD-PBE0, HISS, with the search for lower states, in our DFT code, 21 runs (153 atoms): 35 to 57 s each on one H100.", "HSE06 relaxation and single point, in our DFT code, 7 runs (153 atoms): 20 to 39 s each on one H100.", "single points in HSE06, DD-PBE0, HISS, with the search for lower states, in our DFT code, 5 runs (152 to 153 atoms): 615 to 803 s each on 16 vCPUs (AMD EPYC, Intel Xeon).", "HSE06 relaxation and single point, in our DFT code, 3 runs (152 to 153 atoms): 487 to 741 s each on 16 vCPUs (Intel Xeon).", "single points in r²SCAN, HSE06, DD-PBE0, HISS, with the search for lower states, in our DFT code (152 atoms): 1,918 s on 32 vCPUs (AMD EPYC).", "single points in HSE06, with the search for lower states, in our DFT code (152 atoms): 38 s on one H100.", "the whole cell's rough r²SCAN force constants, by finite differences, in our DFT code, 18 runs (153 atoms): 102 to 162 s each on one H100.", "r²SCAN saddle search and single point, in our DFT code, 16 runs (153 atoms): 161 to 832 s each on 8 vCPUs (AMD EPYC, Intel Xeon).", "HSE06 saddle search and single point, in our DFT code, 16 runs (153 atoms): 27 to 41 s each on one H100.", "the whole cell's rough r²SCAN force constants, by finite differences, in our DFT code, 3 runs (153 atoms): 1,619 to 5,839 s each on 16 vCPUs (AMD EPYC, Intel Xeon).", "the molecule H₂ in each method, in our DFT code (2 atoms): 55 s on one H200.", "r²SCAN force constants by finite differences, in our DFT code, 8 runs (153 atoms): 139 to 1,107 s each on 8 vCPUs (AMD EPYC, Intel Xeon)."]}